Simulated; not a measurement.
{"series": "Permittivity and gap: anatase TiO₂ with n times 1 N for O and 1 F for O, in the lowest arrangement found, stress-free", "what_changes": "the share", "about": "These values are gathered from the members' own records, and the series may have further members that aren't given here. A pair of members is compared in the methods that have both. The methods disagree on it if two put it in opposite orders, each by more than any stated margin, and it's otherwise too close to tell if one is within that margin. Signs are counted likewise. A percentage is null where the mean size is within the margin. Agreement between methods doesn't show that they're right.", "quantities": [{"quantity": "1000 over the mean static permittivity", "methods_and_checks": [{"for": ["n = 0"], "about": "DFT in VASP at 0 K, in small ordered cells, from structures that the learned potential PET-MAD proposed. Each functional has its own relaxations. A ferroelectric cell's permittivity is that of one frozen domain. So a dopant or strain that makes it more polar can lower it here, and yet raise it at room temperature, by bringing the Curie point nearer. No such permittivity has a check against measurements. Of the checks against measurements that bear on such cells, r²SCAN+rVV10 passed 1 and missed 2, as the members' records say."}, {"for": ["n = 1 in 16 formula units, Ti₁₆O₃₀NF", "n = 1 in 8 formula units, Ti₈O₁₄NF"], "about": "DFT in VASP at 0 K, in small ordered cells, from structures that the learned potential PET-MAD proposed. Each functional has its own relaxations. A ferroelectric cell's permittivity is that of one frozen domain. So a dopant or strain that makes it more polar can lower it here, and yet raise it at room temperature, by bringing the Curie point nearer. No such permittivity has a check against measurements. Of the checks against measurements that bear on such cells, r²SCAN+rVV10 passed 1 and missed 3, as the members' records say. It missed the check of changes with doping and alloying. A doped cell is one arrangement in one shape of cell, either of which can decide the sign of a change."}], "members": [{"member": "n = 0", "r²SCAN+rVV10": 21.0, "PBEsol": 19.3, "LDA": 22.4}, {"member": "n = 1 in 16 formula units, Ti₁₆O₃₀NF", "note": "By formal charges, its ions' shifts give a polarisation in µC/cm² of 1.8 in r²SCAN+rVV10, 1.9 in PBEsol and 1.8 in the LDA.", "r²SCAN+rVV10": 21.6, "PBEsol": 19.7, "LDA": 23.3}, {"member": "n = 1 in 8 formula units, Ti₈O₁₄NF", "note": "By formal charges, its ions' shifts give a polarisation in µC/cm² of 3.7 in r²SCAN+rVV10, 3.9 in PBEsol and 3.8 in the LDA.", "r²SCAN+rVV10": 21.5, "PBEsol": 19.3, "LDA": 23.2}], "agreement": {"margin": 0.4, "all methods": {"on_each_member's_sign": {"agree": 3, "disagree": 0}, "on_each_pair's_order": {"agree": 0, "disagree": 0, "too_close_to_tell": 3}}, "PBEsol against r²SCAN+rVV10": {"on_each_member's_sign": {"agree": 3, "disagree": 0}, "on_each_pair's_order": {"agree": 0, "disagree": 0, "too_close_to_tell": 3}, "mean_difference": -1.93, "mean_absolute_difference_as_percent_of_the_mean_size": 9.0, "mean_absolute_difference_in_changes_between_members_as_percent_of_their_mean_size": 83.3}, "LDA against r²SCAN+rVV10": {"on_each_member's_sign": {"agree": 3, "disagree": 0}, "on_each_pair's_order": {"agree": 2, "disagree": 0, "too_close_to_tell": 1}, "mean_difference": 1.6, "mean_absolute_difference_as_percent_of_the_mean_size": 7.5, "mean_absolute_difference_in_changes_between_members_as_percent_of_their_mean_size": 50.0}}}, {"quantity": "the permittivity between fields of ±1 MV/cm along the most polarisable axis", "methods_and_checks": [{"for": ["n = 0"], "about": "DFT in VASP at 0 K, in small ordered cells, from structures that the learned potential PET-MAD proposed. Each functional has its own relaxations. Of the checks against measurements that bear on such cells, r²SCAN+rVV10 passed none and missed 1, as the members' records say."}, {"for": ["n = 1 in 16 formula units, Ti₁₆O₃₀NF", "n = 1 in 8 formula units, Ti₈O₁₄NF"], "about": "DFT in VASP at 0 K, in small ordered cells, from structures that the learned potential PET-MAD proposed. Each functional has its own relaxations. Of the checks against measurements that bear on such cells, r²SCAN+rVV10 passed none and missed 1, as the members' records say. A doped cell is one arrangement in one shape of cell, either of which can decide the sign of a change."}], "members": [{"member": "n = 0", "r²SCAN+rVV10": 57.3, "PBEsol": 62.6, "LDA": 53.1}, {"member": "n = 1 in 16 formula units, Ti₁₆O₃₀NF", "r²SCAN+rVV10": 57.1, "PBEsol": 62.8, "LDA": 52.1}, {"member": "n = 1 in 8 formula units, Ti₈O₁₄NF", "r²SCAN+rVV10": 60.1, "PBEsol": 68.0, "LDA": 54.2}], "agreement": {"margin": 1.6, "all methods": {"on_each_member's_sign": {"agree": 3, "disagree": 0}, "on_each_pair's_order": {"agree": 1, "disagree": 0, "too_close_to_tell": 2}}, "PBEsol against r²SCAN+rVV10": {"on_each_member's_sign": {"agree": 3, "disagree": 0}, "on_each_pair's_order": {"agree": 2, "disagree": 0, "too_close_to_tell": 1}, "mean_difference": 6.3, "mean_absolute_difference_as_percent_of_the_mean_size": 10.8, "mean_absolute_difference_in_changes_between_members_as_percent_of_their_mean_size": 86.7}, "LDA against r²SCAN+rVV10": {"on_each_member's_sign": {"agree": 3, "disagree": 0}, "on_each_pair's_order": {"agree": 1, "disagree": 0, "too_close_to_tell": 2}, "mean_difference": -5.03, "mean_absolute_difference_as_percent_of_the_mean_size": 8.7, "mean_absolute_difference_in_changes_between_members_as_percent_of_their_mean_size": 56.7}}}, {"quantity": "the gap, in eV", "methods_and_checks": [{"for": ["n = 0"], "about": "DFT in VASP at 0 K, in small ordered cells, from structures that the learned potential PET-MAD proposed. Each functional has its own relaxations, but for the hybrids and any G₀W₀, which are on the r²SCAN+rVV10 structures. Of the checks against measurements that bear on such cells, HSE06 passed 1 and missed none, as the members' records say."}, {"for": ["n = 1 in 16 formula units, Ti₁₆O₃₀NF", "n = 1 in 8 formula units, Ti₈O₁₄NF"], "about": "DFT in VASP at 0 K, in small ordered cells, from structures that the learned potential PET-MAD proposed. Each functional has its own relaxations, but for the hybrids and any G₀W₀, which are on the r²SCAN+rVV10 structures. Of the checks against measurements that bear on such cells, HSE06 passed 1 and missed none, as the members' records say. A doped cell is one arrangement in one shape of cell, either of which can decide the sign of a change."}], "members": [{"member": "n = 0", "r²SCAN+rVV10": 2.55, "PBEsol": 2.14, "LDA": 2.11, "HSE06": 3.69, "dielectric-dependent hybrid": 3.5, "G₀W₀": 3.91}, {"member": "n = 1 in 16 formula units, Ti₁₆O₃₀NF", "r²SCAN+rVV10": 2.18, "PBEsol": 1.82, "LDA": 1.78, "HSE06": 3.19, "dielectric-dependent hybrid": 3.09}, {"member": "n = 1 in 8 formula units, Ti₈O₁₄NF", "r²SCAN+rVV10": 1.85, "PBEsol": 1.51, "LDA": 1.45, "HSE06": 2.81, "dielectric-dependent hybrid": 2.72}], "agreement": {"margin": 0.02, "all methods": {"on_each_member's_sign": {"agree": 3, "disagree": 0}, "on_each_pair's_order": {"agree": 3, "disagree": 0}}, "PBEsol against r²SCAN+rVV10": {"on_each_member's_sign": {"agree": 3, "disagree": 0}, "on_each_pair's_order": {"agree": 3, "disagree": 0}, "mean_difference": -0.37, "mean_absolute_difference_as_percent_of_the_mean_size": 16.9, "mean_absolute_difference_in_changes_between_members_as_percent_of_their_mean_size": 10.0}, "LDA against r²SCAN+rVV10": {"on_each_member's_sign": {"agree": 3, "disagree": 0}, "on_each_pair's_order": {"agree": 3, "disagree": 0}, "mean_difference": -0.413, "mean_absolute_difference_as_percent_of_the_mean_size": 18.8, "mean_absolute_difference_in_changes_between_members_as_percent_of_their_mean_size": 5.7}, "HSE06 against r²SCAN+rVV10": {"on_each_member's_sign": {"agree": 3, "disagree": 0}, "on_each_pair's_order": {"agree": 3, "disagree": 0}, "mean_difference": 1.04, "mean_absolute_difference_as_percent_of_the_mean_size": 47.3, "mean_absolute_difference_in_changes_between_members_as_percent_of_their_mean_size": 25.7}, "dielectric-dependent hybrid against r²SCAN+rVV10": {"on_each_member's_sign": {"agree": 3, "disagree": 0}, "on_each_pair's_order": {"agree": 3, "disagree": 0}, "mean_difference": 0.91, "mean_absolute_difference_as_percent_of_the_mean_size": 41.5, "mean_absolute_difference_in_changes_between_members_as_percent_of_their_mean_size": 11.4}}}]}